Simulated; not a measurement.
{"formula": "Rb3Tl3CrBr8", "space_group": "C2/m", "property": "Bader charges", "method": {"name": "r²SCAN+U+rVV10 (U = 1 eV on Cr), with Bader's analysis of the density", "program": "our DFT code", "known_error": "In our tests on over 100 crystals, our DFT code's and VASP's mean charges of an element differed by 0.01 e in the median, and by about 0.3 e at most, in perchlorates, where our DFT code's match a calculation with all the electrons."}, "notes": ["Sites are numbered by element in the order of the structure's list, and are given only where an element's atoms differ by 0.05 e or more.", "A Bader charge is not an oxidation state: in a salt it's usually smaller, and in an alloy it also counts how the atoms share the space.", "Our own script averages the atoms' charges, and gives any maximum of the density on a bond between two like atoms of a non-metal or metalloid to those atoms.", "The values leave out spin–orbit coupling.", "The remaining notes are on the crystal's structure and ground state.", "In our tests on five chlorides and bromides, the gap in r²SCAN with a U was up to 1.5 eV too narrow.", "r²SCAN+U+rVV10 can choose the wrong magnetic order, or give one to a crystal that really has none.", "With a U, an order of the d orbitals can distort a crystal far more than it really does."], "caution": "The crystal's structure or ground state is in some doubt; see the notes after the results.", "values": {"mean_charges_e": {"Rb": 0.84, "Tl": 0.68, "Cr": 1.3, "Br": -0.73}, "charges_of_unlike_sites_e": {"Br1": -0.75, "Br2": -0.76, "Br3": -0.71}, "mean_basin_volumes_Å3": {"Rb": 28.6, "Tl": 33.6, "Cr": 13.3, "Br": 40.5}}, "structure": {"cell": {"a": 15.996, "b": 9.461, "c": 9.274, "beta": 123.96}, "sites": [["Rb", "2a", 0, 0, 0], ["Rb", "4f", 0.25, 0.25, 0.5], ["Tl", "2d", 0, 0.5, 0.5], ["Tl", "4e", 0.25, 0.25, 0], ["Cr", "2b", 0, 0.5, 0], ["Br", "4i", 0.2528, 0, 0.2489], ["Br", "4i", 0.2701, 0, 0.7764], ["Br", "8j", 0.0018, 0.3058, 0.8034]], "relaxed_in": "r²SCAN+U+rVV10 (U = 1 eV on Cr)", "starting_structure": "a calculated one from the Alexandria database"}, "ground_state": {"method": "r²SCAN+U+rVV10", "program": "our DFT code", "energy_above_hull_meV_per_atom": 59, "magnetic_order": "ferromagnetic", "kind_of_order_is_decided_in_this_method": false}, "notes_on_the_results": {"notes": ["The basins leave out 10% of the cell, where the density is under 0.001 electrons per bohr³.", "The remaining notes are on the crystal's structure and ground state.", "The crystal's relaxation began in space group R-3m with 15 atoms in the primitive cell, and didn't keep that symmetry.", "The magnetic order is undecided, since the lowest states are too close to rank with confidence. The spins lie 9.3 Å or more apart and hardly couple, so they would be paramagnetic at all but the lowest temperatures.", "The gap depends on the order: in r²SCAN+U+rVV10 and on the same k-points, another state, with opposed spins and no net moment, has a gap that is 0.08 eV wider."]}, "run_times": {"this_property": ["Our DFT code, r²SCAN+U+rVV10 single point with Bader charges (15 atoms, 4×4×4 k-mesh, spin-polarised): 30 s on 16 vCPUs (AMD EPYC)."]}}